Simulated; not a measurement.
{"film": "amorphous In–Ga–Zn oxide (In:Ga:Zn = 3:1:1)", "defect": "one added H", "method": "Plane-wave PAW DFT in VASP 6.6.1, with the potentials In_d, Ga_d_GW, Zn, O and H, at 450 eV, in a periodic amorphous cell of about 72 metal atoms, made self-consistent at the one k-point (¼, ¼, ¼). Each run begins with a rough one in PBEsol, which in a charged cell gives a BRMIX warning, as it starts from neutral atoms. Every run is a single point at a structure that r²SCAN relaxed in our DFT code, in a cell that a learned potential had quenched. A defect's structure is a minimum from a search about one site. It needn't be the lowest there, nor its charge the stable one. The cell has one defect for about 100 O, and a uniform background cancels any charge. Its O are matched to the perfect film's by the least movement, which also names any vacant site, and a distance from the defect is from the nearest of that site and its H. r²SCAN and LAK are meta-GGAs, and HSE06 is a screened hybrid. A quadrupole coupling, as NMR sees it, is C_Q = eQV_zz/h, where V_zz is the largest principal value in size of the electric field gradient at the nucleus, with the atoms at rest and no spin. η is that tensor's asymmetry, from 0 to 1, and near 1 the sign of C_Q means little. Q is 2.85783 for ²H, −25.58 for ¹⁷O, 772 for ¹¹⁵In, 107 for ⁷¹Ga and 122 for ⁶⁷Zn, in mb (Pyykkö, Mol. Phys. 116, 1328, 2018), the last good to 8%. The cores are frozen, so their polarisation is left out. The atoms described are any H, any hydroxyl's O, the nearest metal to any H on metal and, where electrons are trapped, the nearby metal or pair of metals whose spheres gain most s electrons in r²SCAN. Beside an H, those must also match the metals that hold the electrons in our DFT code. If that leaves no O or no metal, the most changed one is added, which is that within 4 Å whose 1s level the defect moves most, up or down. In, Ga and Zn count as bonded to O within 2.65, 2.35 and 2.5 Å, and to H within 2.45, 2.2 and 2.25, and H to O within 1.3.", "film's_making": "The film is modelled by 8 cubic, periodic and stoichiometric cells of 168 atoms, with no surface and no hydrogen of their own. A learned potential cooled each from a melt, at 10 K/ps from 1,900 to 700 K, at no pressure. r²SCAN relaxed the cells to zero pressure, though a cube keeps a shear stress of about 1 GPa, and aged them: it put a vacancy (neutral, and +2) or a proton at each O, or a hydride beside each metal atom, relaxed, undid that and relaxed again, and kept any form that was over 0.04 eV lower with no O–O or metal–metal bond. A wider search can still find lower ones. A sputtered or ALD film isn't made so, and its structure may differ.", "known_errors": "Against PySCF's r²SCAN with all electrons in 11 small molecules, the gradients at In, Ga and Zn were on average 10 to 12% too small with the usual potentials, and 2 to 4% with semicore ones, which free the next s and p shells. With either they were about 4% too small at O, and 3% too large at H. In four cells of amorphous InGaZnO₄, semicore potentials raised In's by 10%, Ga's by 9% and Zn's by 4%. No value here is corrected for that. In five defects' cells with the usual potentials, a cutoff of 600 eV or four k-points moved an element's in r²SCAN by under 1% on average. No larger cell was tried, and no second code has repeated a film.", "lab_check": "Against seven measured couplings of Zn, Ga and O in crystalline oxides and hydroxides, r²SCAN's median miss was 20%, which misses our bar of 15%, LAK's 20% and HSE06's 18%. r²SCAN's were 20 to 26% too small at three Ga, 43% at the one Zn, and up to 17% too large at three O. With semicore potentials, which we tried afterwards, its median miss was 18%. We found none at In or H, or in a film.", "series": "Quadrupole couplings: added H atoms in amorphous In–Ga–Zn oxide (In:Ga:Zn = 3:1:1)", "cell": {"name": "cell 6, site 152", "atoms_with_no_defect": "In42 Ga14 Zn14 O98", "side_Å": 13.04, "film's_density_g/cm³": 6.27}, "charge": "−1", "hydrogen_is": "a hydroxyl", "atoms_within_4_Å_of_the_defect_or_described_below,_by_their_numbers_in_this_cell,_xyz_in_Å": "H 168: 0.00 0.00 0.00; O 117: 0.41 -0.16 -0.86; O 133: -0.43 -1.87 1.02; O 152: -1.47 1.22 1.48; Zn 66: 0.25 -2.26 -0.88; Zn 68: -1.57 -0.62 2.09; In 17: 2.62 -0.18 -0.79; In 25: -0.41 2.77 0.63; In 30: 0.32 1.43 -2.51; O 150: -1.73 2.18 -1.10; In 34: -2.91 0.62 -0.35; O 128: 0.94 2.98 -0.99; O 129: 2.91 -1.59 0.87; In 29: 1.37 -2.51 1.95; O 92: -3.27 -0.78 1.15; O 97: 2.44 -2.07 -1.71; O 162: 2.37 0.78 -2.71; O 155: -0.87 -2.73 -2.36; O 131: -0.96 0.22 -3.58; O 165: 1.62 1.58 2.97; In 40: 2.96 2.45 -0.24", "about_this_form": ["A wider search in r²SCAN has since found a lower form at this site and charge.", "Its H is bonded as at charge +1, and metals nearby trap the two further electrons. Except in Ga-rich films with no In, such forms nearly always lie over their site's form at +1 in HSE06, even with the Fermi level at the conduction edge.", "The film doesn't go back once this defect is undone, so its changes include a lasting rearrangement."], "nuclei": [{"nucleus": "²H of atom 168", "is": "a hydroxyl's H", "neighbours_(and_how_many_O_each_metal_has)": "nearest O at 0.968 and 2.17 Å; its O has Zn at 2.10 Å (5 O), In at 2.21 Å (4 O), In at 2.30 Å (6 O)", "C_Q_MHz": {"r²SCAN": 0.291, "LAK": 0.291, "HSE06": 0.293}, "η": {"r²SCAN": 0.01, "LAK": 0.01, "HSE06": 0.01}}, {"nucleus": "¹⁷O of atom 117", "is": "a hydroxyl's O", "neighbours_(and_how_many_O_each_metal_has)": "Zn at 2.10 Å (5 O), In at 2.21 Å (4 O), In at 2.30 Å (6 O); H at 0.968 Å", "from_the_defect_Å": 0.97, "in_the_perfect_film": "Zn at 1.91 Å (3 O), In at 2.07 Å (4 O), In at 2.12 Å (5 O)", "moved_from_there_Å": 0.23, "in_the_perfect_film_in_r²SCAN": {"C_Q_MHz": 4.28, "η": 0.47}, "C_Q_MHz": {"r²SCAN": -6.29, "LAK": -6.59, "HSE06": -6.31}, "η": {"r²SCAN": 0.27, "LAK": 0.23, "HSE06": 0.3}}, {"nucleus": "¹¹⁵In of atom 40", "is": "a metal with a share of the trapped electrons", "neighbours": "O at 2.03, 2.10 and 2.21 Å; nearest metal In at 2.71 Å", "from_the_defect_Å": 3.85, "in_the_perfect_film": "O at 2.01, 2.10, 2.12, 2.17 and 2.21 Å; nearest metal Ga at 3.01 Å", "moved_from_there_Å": 0.5, "s_electrons_gained_in_r²SCAN": 0.15, "in_the_perfect_film_in_r²SCAN": {"C_Q_MHz": 243, "η": 0.97}, "C_Q_MHz": {"r²SCAN": 272, "LAK": 277, "HSE06": 293}, "η": {"r²SCAN": 0.69, "LAK": 0.77, "HSE06": 0.73}}, {"nucleus": "¹¹⁵In of atom 17", "is": "a metal with a share of the trapped electrons", "neighbours": "O at 2.11, 2.16, 2.20 and 2.21 Å; nearest metal In at 2.71 Å", "from_the_defect_Å": 2.74, "in_the_perfect_film": "O at 1.99, 2.04, 2.07 and 2.10 Å; nearest metal Zn at 3.02 Å", "moved_from_there_Å": 0.38, "s_electrons_gained_in_r²SCAN": 0.09, "in_the_perfect_film_in_r²SCAN": {"C_Q_MHz": -276, "η": 0.6}, "C_Q_MHz": {"r²SCAN": 372, "LAK": 375, "HSE06": 395}, "η": {"r²SCAN": 0.64, "LAK": 0.68, "HSE06": 0.63}}], "other_atoms_within_4_Å": {"columns": "the atom (and its neighbours), its distance from the defect in Å, C_Q in MHz in the perfect film in r²SCAN, the same here in r²SCAN, LAK and HSE06, and η here in r²SCAN", "rows": ["O 133 (InZn3) 2.17 -1.52 1.14 1.15 -1.13 0.90", "O 152 (In2Zn2) 2.41 -1.72 2.59 2.36 2.71 0.79", "Zn 66 (5 O, was 3 O) 2.44 51.0 -17.6 -18.0 -18.3 0.70", "Zn 68 (4 O) 2.69 -14.6 -15.1 -15.3 -15.7 0.17", "In 25 (5 O, was 6 O) 2.87 192 280 276 296 0.88", "In 30 (6 O, was 5 O) 2.91 322 -214 -212 -225 0.92", "O 150 (In3Zn) 2.99 2.68 2.39 2.27 2.45 0.85", "In 34 (5 O) 3.00 276 296 292 316 0.65", "O 128 (In4) 3.28 1.97 -2.45 -2.41 -2.53 0.31", "O 129 (In3Ga, was In3) 3.43 5.47 2.93 2.62 3.11 0.53", "In 29 (6 O) 3.46 -205 182 179 192 0.71", "O 92 (InZn2) 3.55 4.58 4.48 4.16 4.73 0.76", "O 97 (In2GaZn, was In2Ga) 3.63 4.10 1.92 1.75 2.09 0.59", "O 162 (In3) 3.69 4.62 4.74 4.37 5.00 0.90", "O 155 (In2GaZn) 3.71 2.82 2.56 2.39 2.71 0.15", "O 131 (In3) 3.71 6.24 6.21 5.72 6.52 0.22", "O 165 (Ga2, was In2Ga) 3.73 3.61 -4.53 -4.26 -4.71 0.82"]}, "run_times": ["r²SCAN ground state, with core levels and field gradients, in VASP, 2 runs (168 to 169 atoms): 790 to 889 s each on 16 vCPUs (AMD EPYC, Intel Xeon).", "LAK ground state, with core levels and field gradients, in VASP (169 atoms): 1,021 s on 16 vCPUs (AMD EPYC).", "HSE06 ground state, with core levels and field gradients, in VASP (169 atoms): 3,575 s on 16 vCPUs (AMD EPYC)."]}